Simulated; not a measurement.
{"formula": "Y4O4S3", "space_group": "Amm2", "property": "piezoelectric response", "method": {"name": "r²SCAN, from the Berry phases and stresses of strained cells, the Born charges and the vibrations at Γ, at 0 K", "program": "dft", "known_error": "In our tests of r²SCAN on three crystals like wurtzite, d₃₃ was 2 to 20% from the measured one, and a soft crystal's coefficients, or those whose electrons' and atoms' parts largely cancel, can be much further off."}, "notes": ["The coefficients are the independent ones of one domain, in Voigt's notation, with x along a and y in the plane of a and b. e is for a held strain, and d for a free crystal. Both change sign in the inverted crystal.", "The remaining notes are on the crystal's structure and ground state.", "The gap in r²SCAN is typically 20 to 30% too narrow, by our tests."], "caution": "Some of these results are doubtful; see the notes after them.", "structure": {"cell": {"a": 8.155, "b": 3.775, "c": 12.082}, "sites": [["Y", "2a", 0, 0, 0], ["Y", "2b", 0.5, 0, 0.0175], ["Y", "4c", 0.2358, 0, 0.6865], ["O", "2a", 0, 0, 0.5925], ["O", "2b", 0.5, 0, 0.6198], ["O", "4c", 0.2449, 0, 0.0854], ["S", "2a", 0, 0, 0.3172], ["S", "4c", 0.3683, 0, 0.3521]], "relaxed_in": "r²SCAN", "starting_structure": "a calculated one, made by putting other elements into a structure from the Materials Project or the Crystallography Open Database and relaxing it with the learned potential PET-OMat"}, "values": {"largest_longitudinal_e_C_per_m2": 0.28, "largest_longitudinal_d_pC_per_N": 5.0, "largest_shear_d_pC_per_N": 12.9, "size_of_hydrostatic_d_pC_per_N": 0.3, "largest_longitudinal_g_mV_m_per_N": 32.9, "largest_thickness_coupling_k2_percent": 0.3, "largest_shear_thickness_coupling_k2_percent": 2.0, "largest_clamped_film_e31f_C_per_m2": 0.43, "largest_harvesting_figure_GPa": 1.1, "e_C_per_m2": {"e15": 0.29, "e24": -0.32, "e31": 0.0, "e32": -0.09, "e33": -0.02}, "d_pC_per_N": {"d15": 12.9, "d24": -6.4, "d31": 0.1, "d32": -0.4, "d33": 0.0}, "elastic_constants_GPa": {"C11": 195, "C12": 59.9, "C13": 55.9, "C22": 217, "C23": 61.4, "C33": 160, "C44": 49.2, "C55": 22.4, "C66": 66.9}}, "ground_state": {"method": "r²SCAN", "program": "dft", "energy_above_hull_meV_per_atom": 27, "magnetic_order": "none"}, "notes_on_the_results": {"notes": ["The longitudinal e is largest in size along (x, y, z) = (0.00, 0.81, 0.59), at −0.28 C/m². Of that, +0.03 comes from the electrons with the atoms held, and −0.31 from the atoms' shifts, to which the vibration at 102 cm⁻¹ (68% S and 29% Y, by kinetic energy) gives −0.28.", "A plate's most nearly longitudinal thickness vibration has a coupling k² of up to 0.3%, with the plate's normal along (x, y, z) = (0.00, 0.73, 0.69). Along it, the static permittivity with the cell held is 15.0, and the stiffness against stretching is 176 GPa. A shear thickness vibration's k² is up to 2.0%, with the normal along a. Its motion is along (x, y, z) = (0.00, 0.00, 1.00), with an e of 0.29 C/m² in size and a stiffness at zero field of 22.4 GPa. The static permittivity along that normal is 20.6.", "In a film that its substrate holds in the plane, the transverse coefficient e₃₁,f, which is the charge on its faces for a stretch in the plane, is up to 0.43 C/m² in size, with the film's normal along (x, y, z) = (0.89, 0.25, 0.37). With that normal, e₃₁,f is −0.43 C/m² for a stretch along (x, y, z) = (−0.45, 0.37, 0.81), against −0.03 for one across that. Of the −0.43, +0.08 comes from the electrons with the atoms held, and −0.51 from the atoms' shifts, to which the vibration at 93 cm⁻¹ (81% S and 16% Y, by kinetic energy) gives −0.83. The harvesting figure e₃₁,f²/ε is up to 1.1 GPa, with the normal along (x, y, z) = (0.88, 0.24, 0.42), where the film's relative permittivity is 18.9.", "In size, the largest longitudinal d is 5.0 pC/N, along (x, y, z) = (0.82, 0.00, 0.58). The largest voltage coefficient g of a plate with electrodes on its faces, which is d over the free crystal's permittivity, both along its normal, is 32.9 mV m/N, along (x, y, z) = (0.75, 0.00, 0.66). The largest shear coefficient of any cut is 12.9 pC/N in size, with the field along a, and the shear in a plane that contains the field. The hydrostatic coefficient, which is the polarisation that an equal pressure on all sides gives, is 0.3 pC/N in size. For a field along the polar axis, in whichever sense gives the larger result, the least of the three principal strain coefficients is −0.1 pC/N. That is no further from zero than its error of 0.8 pC/N, so its sign isn't settled.", "A run warned that its k-mesh is coarse for the Berry phase, since the states at two neighbouring points overlap by only 0.77. So e and the figures that follow from it may be off, by an amount that we haven't tested."]}, "run_times": {"this_property": ["r²SCAN DFPT Γ-point phonons, permittivity and Born charges with their ground state (11 atoms, 96 k-points, further k-points of its own for the field's response): 2.3 min on 16 vCPUs (Intel Xeon).", "r²SCAN single point with Berry-phase polarisation, 7 runs (11 atoms, 147 k-points): 11 to 22 s each on 4 vCPUs, summing to 1.7 min.", "Together these used 44 vCPU-minutes."]}}